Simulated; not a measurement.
{"series": "Wurtzites with 2 Mg on cation sites and 2 Si on cation sites, in a cell of 48 formula units, stress-free", "what_changes": "the host", "about": "These values are gathered from the members' own records, and the series may have further members that aren't given here. A pair of members is compared in the methods that have both. The methods disagree on it if two put it in opposite orders, each by more than any stated margin, and it's otherwise too close to tell if one is within that margin. Signs are counted likewise. A percentage is null where the mean size is within the margin. Agreement between methods doesn't show that they're right.", "quantities": [{"quantity": "the rock salt phase's energy over the wurtzite phase's, in meV per formula unit", "methods_and_checks": ["DFT, from structures that the learned potential PET-MAD proposed. Each semilocal functional has its own relaxations, and any other method is a single point on those of r²SCAN+rVV10. Rock salt's cations are always quasi-random. The nearest checks against measurements follow, for r²SCAN+rVV10. The dopant's share past which rock salt is lower than wurtzite, against where it first appears in films: 33% off on 4 values (mark 25%). This missed our marks. It's 49% against 35 to 40% in AlScN, 37% against 58% in ZnMgO, and 19% against 30% in AlCrN."], "members": [{"member": "AlN", "r²SCAN+rVV10": 316.2, "r²SCAN": 357.6, "PBEsol": 222.3, "LDA": 207.1, "HSE06": 306.7}, {"member": "GaN", "r²SCAN+rVV10": 842.1, "r²SCAN": 896.2, "PBEsol": 802.2, "LDA": 819.0, "HSE06": 900.8}, {"member": "Al0.75Sc0.25N", "r²SCAN+rVV10": 172.0, "r²SCAN": 216.7, "PBEsol": 87.9, "LDA": 65.7, "HSE06": 176.4}, {"member": "Al0.67Sc0.33N", "r²SCAN+rVV10": 111.9, "r²SCAN": 157.2, "PBEsol": 37.3, "LDA": 13.0, "HSE06": 120.9}], "agreement": {"margin": 2.0, "all methods": {"on_each_member's_sign": {"agree": 4, "disagree": 0}, "on_each_pair's_order": {"agree": 6, "disagree": 0}}, "r²SCAN against r²SCAN+rVV10": {"on_each_member's_sign": {"agree": 4, "disagree": 0}, "on_each_pair's_order": {"agree": 6, "disagree": 0}, "mean_difference": 46.4, "mean_absolute_difference_as_percent_of_the_mean_size": 12.9, "mean_absolute_difference_in_changes_between_members_as_percent_of_their_mean_size": 1.7}, "PBEsol against r²SCAN+rVV10": {"on_each_member's_sign": {"agree": 4, "disagree": 0}, "on_each_pair's_order": {"agree": 6, "disagree": 0}, "mean_difference": -73.1, "mean_absolute_difference_as_percent_of_the_mean_size": 20.3, "mean_absolute_difference_in_changes_between_members_as_percent_of_their_mean_size": 7.3}, "LDA against r²SCAN+rVV10": {"on_each_member's_sign": {"agree": 4, "disagree": 0}, "on_each_pair's_order": {"agree": 6, "disagree": 0}, "mean_difference": -84.4, "mean_absolute_difference_as_percent_of_the_mean_size": 23.4, "mean_absolute_difference_in_changes_between_members_as_percent_of_their_mean_size": 11.4}, "HSE06 against r²SCAN+rVV10": {"on_each_member's_sign": {"agree": 4, "disagree": 0}, "on_each_pair's_order": {"agree": 6, "disagree": 0}, "mean_difference": 15.6, "mean_absolute_difference_as_percent_of_the_mean_size": 5.7, "mean_absolute_difference_in_changes_between_members_as_percent_of_their_mean_size": 9.0}}}, {"quantity": "the wurtzite phase's gap, in eV", "methods_and_checks": ["DFT, from structures that the learned potential PET-MAD proposed. Each semilocal functional has its own relaxations, and any other method is a single point on those of r²SCAN+rVV10. The gap counts a defect's level. The nearest checks against measurements follow. The HSE06 gap, against AlScN, AlBN, AlYN and ZnMgO films: 12% off on 13 values (mark 10%); the changes are 39% off; 7 of 8 go the right way. This missed our marks."], "members": [{"member": "AlN", "r²SCAN+rVV10": 4.62, "r²SCAN": 4.63, "PBEsol": 3.86, "LDA": 4.16, "HSE06": 5.37}, {"member": "GaN", "r²SCAN+rVV10": 2.4, "r²SCAN": 2.4, "PBEsol": 1.91, "LDA": 2.15, "HSE06": 3.3}, {"member": "Al0.75Sc0.25N", "r²SCAN+rVV10": 3.53, "r²SCAN": 3.55, "PBEsol": 3.08, "LDA": 3.07, "HSE06": 4.42}, {"member": "Al0.67Sc0.33N", "r²SCAN+rVV10": 3.48, "r²SCAN": 3.51, "PBEsol": 3.03, "LDA": 3.0, "HSE06": 4.36}], "agreement": {"margin": 0.03, "all methods": {"on_each_member's_sign": {"agree": 4, "disagree": 0}, "on_each_pair's_order": {"agree": 6, "disagree": 0}}, "r²SCAN against r²SCAN+rVV10": {"on_each_member's_sign": {"agree": 4, "disagree": 0}, "on_each_pair's_order": {"agree": 6, "disagree": 0}, "mean_difference": 0.015, "mean_absolute_difference_as_percent_of_the_mean_size": 0.4, "mean_absolute_difference_in_changes_between_members_as_percent_of_their_mean_size": 1.5}, "PBEsol against r²SCAN+rVV10": {"on_each_member's_sign": {"agree": 4, "disagree": 0}, "on_each_pair's_order": {"agree": 6, "disagree": 0}, "mean_difference": -0.538, "mean_absolute_difference_as_percent_of_the_mean_size": 15.3, "mean_absolute_difference_in_changes_between_members_as_percent_of_their_mean_size": 14.5}, "LDA against r²SCAN+rVV10": {"on_each_member's_sign": {"agree": 4, "disagree": 0}, "on_each_pair's_order": {"agree": 6, "disagree": 0}, "mean_difference": -0.412, "mean_absolute_difference_as_percent_of_the_mean_size": 11.8, "mean_absolute_difference_in_changes_between_members_as_percent_of_their_mean_size": 10.3}, "HSE06 against r²SCAN+rVV10": {"on_each_member's_sign": {"agree": 4, "disagree": 0}, "on_each_pair's_order": {"agree": 6, "disagree": 0}, "mean_difference": 0.855, "mean_absolute_difference_as_percent_of_the_mean_size": 24.4, "mean_absolute_difference_in_changes_between_members_as_percent_of_their_mean_size": 6.9}}}, {"quantity": "the barrier to uniform reversal by the layered hexagonal structure, in meV per formula unit", "methods_and_checks": ["DFT, from structures that the learned potential PET-MAD proposed. Each semilocal functional has its own relaxations, and any other method is a single point on those of r²SCAN+rVV10. A barrier is its top over the starting state, so it leaves out the larger climb from any lower structure on the way. Barriers have no measured values. The nearest checks against measurements follow, for r²SCAN+rVV10. The steepest slope of a uniform reversal's energy against its polarisation, in stress-free cells, against alloy films' coercive fields: 4.0 times as large on 9 values (mark 50%). This missed our marks. In clamped AlScN it's 6 times. Films switch by nuclei and moving walls. That slope's relative changes, against those of coercive fields: the changes are 39% off; 12 of 14 go the right way. This met our marks."], "members": [{"member": "AlN", "r²SCAN+rVV10": 231.6, "r²SCAN": 240.5, "PBEsol": 198.8, "LDA": 197.6, "HSE06": 229.3}, {"member": "GaN", "r²SCAN+rVV10": 475.2, "r²SCAN": 481.7, "PBEsol": 450.0, "LDA": 466.7, "HSE06": 476.5}, {"member": "Al0.75Sc0.25N", "r²SCAN+rVV10": 122.7, "r²SCAN": 132.1, "PBEsol": 90.2, "LDA": 84.2, "HSE06": 121.1}, {"member": "Al0.67Sc0.33N", "r²SCAN+rVV10": 82.9, "r²SCAN": 92.1, "PBEsol": 55.1, "LDA": 48.0, "HSE06": 82.0}], "agreement": {"margin": 2.0, "all methods": {"on_each_member's_sign": {"agree": 4, "disagree": 0}, "on_each_pair's_order": {"agree": 6, "disagree": 0}}, "r²SCAN against r²SCAN+rVV10": {"on_each_member's_sign": {"agree": 4, "disagree": 0}, "on_each_pair's_order": {"agree": 6, "disagree": 0}, "mean_difference": 8.5, "mean_absolute_difference_as_percent_of_the_mean_size": 3.7, "mean_absolute_difference_in_changes_between_members_as_percent_of_their_mean_size": 0.7}, "PBEsol against r²SCAN+rVV10": {"on_each_member's_sign": {"agree": 4, "disagree": 0}, "on_each_pair's_order": {"agree": 6, "disagree": 0}, "mean_difference": -29.6, "mean_absolute_difference_as_percent_of_the_mean_size": 13.0, "mean_absolute_difference_in_changes_between_members_as_percent_of_their_mean_size": 2.1}, "LDA against r²SCAN+rVV10": {"on_each_member's_sign": {"agree": 4, "disagree": 0}, "on_each_pair's_order": {"agree": 6, "disagree": 0}, "mean_difference": -29.0, "mean_absolute_difference_as_percent_of_the_mean_size": 12.7, "mean_absolute_difference_in_changes_between_members_as_percent_of_their_mean_size": 7.1}, "HSE06 against r²SCAN+rVV10": {"on_each_member's_sign": {"agree": 4, "disagree": 0}, "on_each_pair's_order": {"agree": 6, "disagree": 0}, "mean_difference": -0.875, "mean_absolute_difference_as_percent_of_the_mean_size": 0.7, "mean_absolute_difference_in_changes_between_members_as_percent_of_their_mean_size": 0.9}}}, {"quantity": "the barrier on the lowest free path found, in meV per formula unit", "methods_and_checks": ["DFT, from structures that the learned potential PET-MAD proposed. Each semilocal functional has its own relaxations, and any other method is a single point on those of r²SCAN+rVV10. A barrier is its top over the starting state, so it leaves out the larger climb from any lower structure on the way. On a free path the rows of atoms needn't reverse in step, so its barrier depends on the cell's size. The main method is r²SCAN+rVV10. The other methods have only the saddle that is highest in the main one. Barriers have no measured values. The nearest checks against measurements follow, for r²SCAN+rVV10. The steepest slope of a uniform reversal's energy against its polarisation, in stress-free cells, against alloy films' coercive fields: 4.0 times as large on 9 values (mark 50%). This missed our marks. In clamped AlScN it's 6 times. Films switch by nuclei and moving walls. That slope's relative changes, against those of coercive fields: the changes are 39% off; 12 of 14 go the right way. This met our marks."], "members": [{"member": "AlN", "r²SCAN+rVV10": 91.5, "r²SCAN": 88.6, "PBEsol": 89.2, "LDA": 92.1, "HSE06": 89.6}, {"member": "GaN", "r²SCAN+rVV10": 119.2, "r²SCAN": 113.2, "PBEsol": 112.0, "LDA": 119.7, "HSE06": 109.9}, {"member": "Al0.75Sc0.25N", "r²SCAN+rVV10": 77.1, "r²SCAN": 75.2, "PBEsol": 71.7, "LDA": 73.5, "HSE06": 73.9}, {"member": "Al0.67Sc0.33N", "note": "Its own record lists a doubt. In LDA no saddle was found near the free path's top, so it has no value there.", "r²SCAN+rVV10": 61.8, "r²SCAN": 59.4, "PBEsol": 60.4, "HSE06": 59.7}], "agreement": {"margin": 2.0, "all methods": {"on_each_member's_sign": {"agree": 4, "disagree": 0}, "on_each_pair's_order": {"agree": 6, "disagree": 0}}, "r²SCAN against r²SCAN+rVV10": {"on_each_member's_sign": {"agree": 4, "disagree": 0}, "on_each_pair's_order": {"agree": 6, "disagree": 0}, "mean_difference": -3.3, "mean_absolute_difference_as_percent_of_the_mean_size": 3.8, "mean_absolute_difference_in_changes_between_members_as_percent_of_their_mean_size": 6.9}, "PBEsol against r²SCAN+rVV10": {"on_each_member's_sign": {"agree": 4, "disagree": 0}, "on_each_pair's_order": {"agree": 6, "disagree": 0}, "mean_difference": -4.07, "mean_absolute_difference_as_percent_of_the_mean_size": 4.7, "mean_absolute_difference_in_changes_between_members_as_percent_of_their_mean_size": 11.0}, "HSE06 against r²SCAN+rVV10": {"on_each_member's_sign": {"agree": 4, "disagree": 0}, "on_each_pair's_order": {"agree": 6, "disagree": 0}, "mean_difference": -4.12, "mean_absolute_difference_as_percent_of_the_mean_size": 4.7, "mean_absolute_difference_in_changes_between_members_as_percent_of_their_mean_size": 12.5}, "LDA against r²SCAN+rVV10": {"on_each_member's_sign": {"agree": 3, "disagree": 0}, "on_each_pair's_order": {"agree": 3, "disagree": 0}, "mean_difference": -0.833, "mean_absolute_difference_as_percent_of_the_mean_size": 1.6, "mean_absolute_difference_in_changes_between_members_as_percent_of_their_mean_size": 10.0}}}, {"quantity": "the polarisation that reverses by the layered hexagonal structure, in μC/cm²", "methods_and_checks": ["DFT, from structures that the learned potential PET-MAD proposed. Each semilocal functional has its own relaxations, and any other method is a single point on those of r²SCAN+rVV10. The nearest checks against measurements follow, for r²SCAN+rVV10. The polarisation, against the remanent one of AlScN, AlBN, AlYN, AlGdN, GaScN and ZnMgO films: 7% off on 15 values (mark 10%); the changes are 37% off; 6 of 6 go the right way. This met our marks."], "members": [{"member": "AlN", "r²SCAN+rVV10": 135.0, "r²SCAN": 134.8, "PBEsol": 133.9, "LDA": 136.1}, {"member": "GaN", "r²SCAN+rVV10": 134.5, "r²SCAN": 133.9, "PBEsol": 134.1, "LDA": 136.9}, {"member": "Al0.75Sc0.25N", "r²SCAN+rVV10": 116.3, "r²SCAN": 116.7, "PBEsol": 115.0, "LDA": 116.0}, {"member": "Al0.67Sc0.33N", "r²SCAN+rVV10": 111.7, "r²SCAN": 112.4, "PBEsol": 109.9, "LDA": 110.2}], "agreement": {"margin": 0.3, "all methods": {"on_each_member's_sign": {"agree": 4, "disagree": 0}, "on_each_pair's_order": {"agree": 5, "disagree": 1}}, "r²SCAN against r²SCAN+rVV10": {"on_each_member's_sign": {"agree": 4, "disagree": 0}, "on_each_pair's_order": {"agree": 6, "disagree": 0}, "mean_difference": 0.075, "mean_absolute_difference_as_percent_of_the_mean_size": 0.4, "mean_absolute_difference_in_changes_between_members_as_percent_of_their_mean_size": 5.1}, "PBEsol against r²SCAN+rVV10": {"on_each_member's_sign": {"agree": 4, "disagree": 0}, "on_each_pair's_order": {"agree": 5, "disagree": 0, "too_close_to_tell": 1}, "mean_difference": -1.15, "mean_absolute_difference_as_percent_of_the_mean_size": 0.9, "mean_absolute_difference_in_changes_between_members_as_percent_of_their_mean_size": 5.0}, "LDA against r²SCAN+rVV10": {"on_each_member's_sign": {"agree": 4, "disagree": 0}, "on_each_pair's_order": {"agree": 5, "disagree": 1}, "mean_difference": 0.425, "mean_absolute_difference_as_percent_of_the_mean_size": 1.1, "mean_absolute_difference_in_changes_between_members_as_percent_of_their_mean_size": 14.9}}}]}